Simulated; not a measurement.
{"fragment": "Rh(C2H4)2", "formula": "RhC4H8", "covered_by": "Al(CH3)*, 4 in the cell, or 4.0 a nm²", "face": "RhAl(110)", "about": "Part of a network of reactions for the thermal atomic layer deposition of RhAl on itself. The slab was cut from the crystal at rev-vdW-DF2's lattice (a = 2.990 Å), and is 6.4 Å thick, with its lowest 50% of atoms held and Al and Rh outermost. In rev-vdW-DF2 it had the lowest surface energy of 8 endings of 5 low-index faces that aren't polar, each in its smallest cell, at chemical potentials midway between those of the film's equilibria with its two neighbouring solids. In rev-vdW-DF2's tests of this slab with Cl, CO and an adatom, a finer k-mesh than the energies' moved an energy of adsorption by up to 0.04 eV (2.3%), a wider cell (where the site was the same) by 0.009 eV (0.5%), and more held layers by 0.06 eV (3.7%), where the percentages are of those energies' mean size.", "method": "Plane-wave PAW DFT in our DFT code. rev-vdW-DF2 made the structures and vibrations, from starts that learned potentials proposed, and r²SCAN+rVV10, optB88-vdW and RPBE are single points on those structures. optB88-vdW is close kin to rev-vdW-DF2, so their agreement shows little. RPBE has no dispersion, so it binds large fragments too weakly, to the slab and to each other. A star marks what is adsorbed. Energies are electronic, with no zero-point energy unless they say so. PET-MAD ran with D3 dispersion. The slab is Al32Rh32, with its lowest 32 atoms held, in a cell of 1.01 nm² by 25 Å, with a dipole correction. Its k-mesh is 2×2 shifted for structures and 3×3 for energies, which are extrapolated from a Gaussian smearing of 0.2 eV. Each energy had a search for lower electronic states. rev-vdW-DF2's also tested for a magnet, and the other methods have spin only where it found one. In a bond or a structure the slab's atoms are marked (s) and the layer's (l), and z is from the slab's highest atom under the layer alone. Atoms count as bonded within 1.22 times the sum of their covalent radii plus 0.1 Å, and hollows of different stacking aren't told apart. Wavenumbers are with the slab held still, so by the reduced mass the stretch of a bond to one of its atoms is too low, by up to about half where that atom is much the lighter. The layer is held still too, so the stretch of a heavy atom's bond to one of its light atoms can be several times too low. The layer's copies are spectators, and whatever the equation names is added to them. Every structure has that same count, which stay whole on the slab but are arranged anew, and its energy is taken against the layer alone, as its own search arranged it, which needn't be the lowest way. What is added can squeeze the spectators into the rest of a small cell, which can cost more than on a wide face at this coverage. Only a metal atom that is added, bare or in a complex, may bond to spectators, and not if one of its ligands is their like. Any other bond to one counts as another species, and so as another step. Whether such a layer would form, or last at a process's temperature, isn't tested here.", "the_layer_alone_in_rev-vdW-DF2": {"copies_by_their_bonds": {"Al to 2 Al and 2 Rh": 4}}, "known_errors": ["Against 9 binding energies of H, O and small molecules on Ru, Rh and Ir, derived from measurements, the mean absolute error was 0.33 eV (29% of the mean size) in rev-vdW-DF2, 0.49 (43%) in r²SCAN+rVV10, 0.33 (29%) in optB88-vdW and 0.29 (25%) in RPBE. In rev-vdW-DF2, all of them were too strong. RPBE's error is mostly that of NH₃ and two alkanes, which it binds too weakly or not at all. In rev-vdW-DF2, 7 differences between them of over 0.2 eV (0.61 on average) were 25% off, and 100% had the right sign. So rev-vdW-DF2 missed our pass mark (0.2 eV and 25%, with differences under 50% off and 85% right in sign). Trends between faces are barely tested. No measured case had a halogen, a precursor or a large ligand, or was on Mo or a compound.", "In all 26 whole reactions that were checked against tabulated enthalpies (of metal halides, carbonyls and RuO₄), all four methods put the way from the gaseous precursor to the film too far uphill, by a mean 1.6 to 1.9 eV a molecule (47% to 57% of the mean size). Their spread doesn't show this error, and how it's shared among the steps is unknown.", "That check is of clean faces. Among spectators only two values were checked, water's binding among O on Ru and CO's barrier to burning among O on Rh (with 0.44 of a layer, against the measured 0.5), and the mean absolute error was 0.18 eV (20% of the mean size) in rev-vdW-DF2, 0.33 (37%) in r²SCAN+rVV10, 0.18 (21%) in optB88-vdW and 0.27 (30%) in RPBE. These are too few for a pass.", "A lower arrangement may exist. A fragment that is no step's reactant has seldom had such a start.", "Of 161 random states and tops on covered faces, a search twice as long from another seed found one lower by over 0.1 eV for 29 (18%), by 1.12 eV at most, and only a higher one for 25. It found one for 1 of the 2 that had none.", "In 14 random cases with no spin in the narrower cells, VASP's r²SCAN+rVV10 gave the saddles' heights over their two ends within 0.008 eV of this program's on average (1.0% of their mean size), and 0.04 eV at worst."], "search": "The learned potential PET-MAD relaxed 72 starts, and then 32 changes to the lowest. Some were set aside, as it bonded to a spectator (10 starts); it broke up (1 start). Another learned potential relaxed the lowest again. DFT relaxed 5 of the proposed structures.", "reaction": "Rh(solid) + 4 CH4(g) → Rh(C2H4)2* + 4 H2(g)", "its_energy_eV": {"covered": {"rev-vdW-DF2": 3.17, "r²SCAN+rVV10": 3.44, "optB88-vdW": 3.01, "RPBE": 4.85, "range": "1.84 eV, 51% of their mean size (0.43 eV without RPBE)", "signs": "agree"}, "clean": {"rev-vdW-DF2": 3.23, "r²SCAN+rVV10": 3.44, "optB88-vdW": 3.12, "RPBE": 4.32}}, "rise_from_the_clean_face_eV": {"rev-vdW-DF2": -0.06, "r²SCAN+rVV10": 0.0, "optB88-vdW": -0.11, "RPBE": 0.53, "range": "0.64 eV, 366% of their mean size (0.11 eV without RPBE)", "signs": "differ, but only by RPBE's"}, "in_rev-vdW-DF2": {"bonded": "Rh to 2 Al and 2 Rh; Rh to a spectator's Al", "bonded_on_the_clean_face": "Rh to 2 Al and 2 Rh", "bonds_to_the_slab_Å": {"Rh1–Al(s)": [2.46, 2.5], "Rh1–Rh(s)": [2.94, 3.06]}, "own_bonds_Å": {"Rh1–C2": 2.24, "Rh1–C5": 2.16, "C2–C5": 1.41, "Rh1–C8": 2.24, "Rh1–C11": 2.2, "C8–C11": 1.4}, "bader_charge_e": -1.29, "bader_charges_e": {"Rh1": -0.93, "C2": -0.15, "C5": -0.1, "C8": -0.12, "C11": -0.12}, "work_function_eV": {"the_layer_alone": 4.25, "with_it": 4.24}, "wavenumbers_cm-1": "70 95 118 126 127 132 155 173 206 322 348 423 435 646 654 798 814 865 881 884 898 915 945 1179 1191 1195 1213 1397 1404 1466 1478 2996 3004 3005 3008 3073 3083 3092 3133", "to_the_nearest_spectators_Å": ["Rh1–Al(l) 2.42", "H3–Al(l) 2.64", "H3–Al(l) 3.57"], "structure_Å": "Rh1 0.00 0.00 1.90; C2 -0.56 -1.63 3.33; H3 -0.90 -2.53 2.81; H4 -1.21 -1.30 4.14; C5 0.82 -1.34 3.38; H6 1.54 -1.99 2.87; H7 1.22 -0.76 4.22; C8 0.80 1.78 3.00; H9 1.65 1.42 3.57; H10 0.98 2.67 2.38; C11 -0.51 1.50 3.42; H12 -0.68 0.98 4.37; H13 -1.31 2.19 3.12; Al(s) 0.97 1.20 -0.02; Al(s) -0.76 -1.39 -0.04; Rh(s) 1.80 -1.31 -0.21; Rh(s) -1.70 1.13 -0.22; Al(l) -2.42 -0.03 1.94; Al(l) -0.55 -4.95 1.81; Al(l) -4.32 -2.69 1.80"}, "doubts": ["Some of these results are doubtful; see the notes after them."], "notes_on_the_results": {"doubts": ["In rev-vdW-DF2 1 of 5 starts of Rh(C2H4)2* didn't stay as they were. The lowest of those bonded to a spectator, or changed or pushed off one, 0.36 eV below the given state, which may be short-lived."]}, "run_times": ["a search for a fragment's layers with the learned potential PET-MAD (124 atoms): 4,062 s on 16 vCPUs (AMD EPYC).", "anneals by molecular dynamics, and relaxations with a learned potential, and not DFT (84 atoms): 36 s on one shared H100.", "relaxations with a learned potential, and not DFT, 2 runs (84 to 97 atoms): 1 s each on one shared H100.", "rev-vdW-DF2 relaxation of a slab in our DFT code, 9 runs (84 to 97 atoms): 128 to 1,807 s each on 16 vCPUs (AMD EPYC, Intel Xeon).", "rev-vdW-DF2 single point on a slab in our DFT code, with a search for lower electronic states, 3 runs (84 to 97 atoms): 19 to 257 s each on 16 vCPUs (AMD EPYC, Intel Xeon).", "a search for a fragment's poses with the learned potential PET-MAD (77 atoms): 473 s on 16 vCPUs (Intel Xeon).", "a search for a fragment's poses among spectators with the learned potential PET-MAD (97 atoms): 439 s on 16 vCPUs (Intel Xeon).", "r²SCAN+rVV10 single point on a slab in our DFT code, with a search for lower electronic states, 2 runs (84 to 97 atoms): 134 to 225 s each on 16 vCPUs (AMD EPYC, Intel Xeon).", "optB88-vdW single point on a slab in our DFT code, with a search for lower electronic states, 2 runs (84 to 97 atoms): 39 to 40 s each on 16 vCPUs (AMD EPYC).", "RPBE single point on a slab in our DFT code, with a search for lower electronic states, 2 runs (84 to 97 atoms): 28 to 55 s each on 16 vCPUs (AMD EPYC, Intel Xeon).", "rev-vdW-DF2 force constants of an adsorbate by finite differences in our DFT code, 3 runs (97 atoms): 235 to 411 s each on 16 vCPUs (AMD EPYC)."]}